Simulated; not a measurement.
{"material": "amorphous Mg₀.₆La₀.₄O₁.₂ on monolayer MoS₂", "family": "amorphous insulators on monolayer channels", "design": {"channel": "MoS2", "host": "Mg", "guest": "La", "share": 0.4, "nitrogen": 0}, "what": "one cell of amorphous Mg₀.₆La₀.₄O₁.₂", "formula": "La20Mg30O60", "method": "Quenched from the melt with the learned potential PET-MAD, which also gave the vibrations, and relaxed with its cell in r²SCAN (our DFT code). The gap with vibrations is from one snapshot, so its difference from the gap at rest is noisy. A gap is at Γ. It passes over one filled level for every 20 anions, and up to as many empty ones that are spread over fewer than ten atoms. The optical permittivity is from r²SCAN in VASP.", "check_against_measurements": {"summary": "This method failed its check, against 20 barriers for holes by photoemission on MoS₂ and WS₂ of one or more layers. A change of insulator was 1.31 eV off (root mean square), where 0.5 was allowed and predicting no change gives 1.28. The values were 1.0 eV off, and the worst, one each of TiO₂ and ZnO, 2.5 eV. Three changes of channel on silica were 0.95 eV off, against 0.57. Six conduction edges by internal photoemission were from 0.4 eV too low to 1.4 eV too high. These figures are from before hydrogen was tethered to the anions in the melt. The channel's gap, which the barrier for electrons subtracts, is unchecked, as are the density, the permittivity and the bonds.", "properties": {}}, "caveats": ["By our own rule, a cell is partly crystallised if its cations' strongest Bragg peak is over half a perfect crystal's. Glassy ones have 0.15 to 0.4 of it, and some lie between.", "The hybrid's gaps of these glasses can miss those of real films by about 2 eV either way. Silica's is 9.9 eV against a measured 8.9 (Afanas'ev and Stesmans, 2000)."], "quench_ps": 14.4, "partly_crystallised": false, "density_g_cm3": 4.632, "optical_permittivity_zz": 3.512, "gap_ev": {"r2scan": 3.525, "hse06": 4.462, "dielectric_dependent_pbe0": 5.495, "dielectric_dependent_pbe0_with_vibrations": 5.379}, "cations": {"La": {"anions_around": 6.35, "median_bond_angstrom": 2.455}, "Mg": {"anions_around": 4.233, "median_bond_angstrom": 1.993}}, "largest_force_left_ev_angstrom": 0.036, "structure_from_learned_potential": {"lattice_angstrom": [[11.634, 0.0, 0.0], [0.0, 11.634, 0.0], [0.0, 0.0, 11.634]], "sites_fractional": [["Mg", 0.6703, 0.6777, 0.6045], ["O", 0.9246, 0.9944, 0.1064], ["Mg", 0.1902, 0.8803, 0.3574], ["Mg", 0.3817, 0.2653, 0.3784], ["La", 0.1665, 0.1827, 0.5646], ["Mg", 0.7401, 0.3086, 0.4689], ["O", 0.4184, 0.2552, 0.1892], ["La", 0.8772, 0.1369, 0.2772], ["La", 0.5927, 0.5477, 0.0048], ["O", 0.8456, 0.3595, 0.345], ["La", 0.8528, 0.8254, 0.2477], ["O", 0.7989, 0.9531, 0.3878], ["Mg", 0.1735, 0.7636, 0.9065], ["La", 0.9752, 0.2818, 0.9914], ["La", 0.4391, 0.9306, 0.8797], ["La", 0.3577, 0.2961, 0.9983], ["O", 0.5981, 0.9899, 0.0922], ["Mg", 0.6883, 0.7775, 0.8306], ["La", 0.2303, 0.4751, 0.5117], ["O", 0.9939, 0.4803, 0.1081], ["O", 0.6285, 0.9372, 0.823], ["O", 0.2196, 0.7559, 0.4927], ["O", 0.1939, 0.6651, 0.0401], ["Mg", 0.169, 0.3818, 0.7627], ["O", 0.4868, 0.4065, 0.3555], ["O", 0.8648, 0.6156, 0.3165], ["La", 0.4333, 0.0379, 0.2087], ["O", 0.7129, 0.5252, 0.5298], ["O", 0.2373, 0.0077, 0.4643], ["O", 0.1439, 0.9097, 0.9913], ["O", 0.7004, 0.1886, 0.3507], ["O", 0.049, 0.2081, 0.1937], ["O", 0.662, 0.235, 0.7976], ["Mg", 0.6991, 0.3001, 0.9456], ["Mg", 0.358, 0.657, 0.0773], ["Mg", 0.1489, 0.1189, 0.3186], ["O", 0.0939, 0.4887, 0.356], ["Mg", 0.3924, 0.4425, 0.22], ["O", 0.8923, 0.1634, 0.8555], ["O", 0.412, 0.8244, 0.063], ["La", 0.3995, 0.7112, 0.3878], ["O", 0.8346, 0.0519, 0.6439], ["Mg", 0.1305, 0.3542, 0.2477], ["O", 0.0314, 0.8097, 0.3489], ["Mg", 0.9249, 0.7901, 0.7215], ["Mg", 0.9159, 0.9884, 0.5093], ["Mg", 0.98, 0.8716, 0.9946], ["O", 0.9535, 0.7368, 0.0925], ["Mg", 0.2469, 0.8578, 0.1154], ["O", 0.8889, 0.9068, 0.8593], ["La", 0.4048, 0.6002, 0.7475], ["O", 0.222, 0.5332, 0.7082], ["O", 0.4666, 0.5917, 0.191], ["La", 0.6591, 0.5931, 0.336], ["O", 0.7777, 0.222, 0.0758], ["O", 0.4009, 0.5471, 0.9492], ["Mg", 0.153, 0.5052, 0.0171], ["O", 0.5532, 0.3452, 0.0134], ["O", 0.3498, 0.3062, 0.5475], ["O", 0.7641, 0.7916, 0.6788], ["O", 0.0936, 0.3633, 0.6101], ["O", 0.0653, 0.4554, 0.8775], ["O", 0.9876, 0.6311, 0.6088], ["La", 0.9302, 0.4717, 0.4976], ["O", 0.6572, 0.7804, 0.2556], ["O", 0.6117, 0.6353, 0.767], ["O", 0.013, 0.1044, 0.4253], ["Mg", 0.5864, 0.8206, 0.1085], ["O", 0.0101, 0.8805, 0.6072], ["La", 0.6238, 0.3, 0.2049], ["Mg", 0.8057, 0.1993, 0.712], ["Mg", 0.2205, 0.1202, 0.8527], ["Mg", 0.6271, 0.8805, 0.4067], ["O", 0.1376, 0.1823, 0.9806], ["O", 0.6893, 0.7322, 0.9946], ["La", 0.4663, 0.2184, 0.706], ["Mg", 0.101, 0.0569, 0.0895], ["O", 0.4053, 0.565, 0.5358], ["La", 0.0859, 0.6477, 0.2318], ["O", 0.4574, 0.1225, 0.3864], ["La", 0.8954, 0.6003, 0.9695], ["O", 0.833, 0.3295, 0.6097], ["O", 0.5985, 0.2763, 0.5532], ["O", 0.7686, 0.4514, 0.9104], ["La", 0.2141, 0.8969, 0.6481], ["Mg", 0.9585, 0.0305, 0.7634], ["O", 0.214, 0.2668, 0.3659], ["La", 0.7573, 0.0337, 0.9671], ["O", 0.3698, 0.0281, 0.6731], ["O", 0.3035, 0.7911, 0.8019], ["Mg", 0.6987, 0.9509, 0.6626], ["O", 0.2536, 0.7577, 0.2498], ["O", 0.497, 0.4204, 0.7107], ["Mg", 0.8683, 0.4709, 0.2248], ["O", 0.5883, 0.7294, 0.4725], ["Mg", 0.6022, 0.1307, 0.4655], ["O", 0.2134, 0.9999, 0.2124], ["O", 0.2442, 0.4261, 0.1353], ["O", 0.7101, 0.4829, 0.1635], ["Mg", 0.4911, 0.4146, 0.5299], ["Mg", 0.4145, 0.0006, 0.4954], ["La", 0.6907, 0.4359, 0.7156], ["O", 0.2828, 0.2699, 0.7983], ["O", 0.1204, 0.0651, 0.7302], ["O", 0.5874, 0.9862, 0.5414], ["Mg", 0.0454, 0.7499, 0.505], ["O", 0.3717, 0.099, 0.9414], ["O", 0.4521, 0.8976, 0.3568], ["O", 0.0234, 0.709, 0.8426], ["Mg", 0.0698, 0.5815, 0.7456]]}, "structure_after_r2scan": {"lattice_angstrom": [[11.577, -0.009, 0.006], [-0.009, 12.051, 0.095], [0.006, 0.095, 11.48]], "sites_fractional": [["Mg", 0.6833, 0.6821, 0.6125], ["O", 0.9234, 0.9915, 0.1116], ["Mg", 0.1903, 0.8813, 0.3547], ["Mg", 0.3779, 0.2585, 0.3678], ["La", 0.1666, 0.1869, 0.5593], ["Mg", 0.7491, 0.2929, 0.4693], ["O", 0.4251, 0.2245, 0.1873], ["La", 0.8742, 0.126, 0.2713], ["La", 0.5948, 0.551, 0.0027], ["O", 0.8388, 0.3631, 0.3446], ["La", 0.8494, 0.821, 0.2513], ["O", 0.7976, 0.9443, 0.3924], ["Mg", 0.1707, 0.76, 0.9059], ["La", 0.9711, 0.2846, 0.9902], ["La", 0.4314, 0.9317, 0.8704], ["La", 0.3524, 0.2748, 0.0098], ["O", 0.6166, 0.9816, 0.108], ["Mg", 0.682, 0.7755, 0.8369], ["La", 0.2243, 0.4787, 0.5123], ["O", 0.992, 0.4804, 0.106], ["O", 0.6277, 0.9329, 0.8309], ["O", 0.2277, 0.768, 0.4925], ["O", 0.1914, 0.6544, 0.036], ["Mg", 0.1729, 0.3804, 0.7637], ["O", 0.4814, 0.3956, 0.3408], ["O", 0.8649, 0.6146, 0.3136], ["La", 0.4431, 0.0317, 0.2131], ["O", 0.7347, 0.5413, 0.5404], ["O", 0.2335, 0.0086, 0.4629], ["O", 0.1432, 0.9044, 0.9884], ["O", 0.7037, 0.1809, 0.3532], ["O", 0.0431, 0.2067, 0.1878], ["O", 0.6519, 0.2345, 0.802], ["Mg", 0.6891, 0.3037, 0.949], ["Mg", 0.3582, 0.6738, 0.0742], ["Mg", 0.1476, 0.1131, 0.3179], ["O", 0.0991, 0.4844, 0.3453], ["Mg", 0.3892, 0.4601, 0.2155], ["O", 0.8865, 0.1701, 0.8581], ["O", 0.4137, 0.8355, 0.0623], ["La", 0.4019, 0.7182, 0.3838], ["O", 0.8333, 0.0543, 0.649], ["Mg", 0.127, 0.3487, 0.2462], ["O", 0.0329, 0.8049, 0.3441], ["Mg", 0.9244, 0.8132, 0.7374], ["Mg", 0.9147, 0.9862, 0.5129], ["Mg", 0.9789, 0.8739, 0.0024], ["O", 0.9513, 0.7354, 0.089], ["Mg", 0.2504, 0.8717, 0.1141], ["O", 0.8968, 0.9205, 0.8647], ["La", 0.4108, 0.6076, 0.7375], ["O", 0.2337, 0.5266, 0.7142], ["O", 0.4577, 0.604, 0.1951], ["La", 0.6611, 0.5954, 0.3445], ["O", 0.7716, 0.2217, 0.0768], ["O", 0.4142, 0.586, 0.9398], ["Mg", 0.1546, 0.4999, 0.0168], ["O", 0.5432, 0.3548, 0.0205], ["O", 0.346, 0.306, 0.5417], ["O", 0.7671, 0.7976, 0.6887], ["O", 0.0957, 0.3586, 0.6113], ["O", 0.0669, 0.4561, 0.8756], ["O", 0.0316, 0.607, 0.5832], ["La", 0.9298, 0.4676, 0.4963], ["O", 0.6527, 0.7735, 0.264], ["O", 0.6194, 0.6324, 0.7703], ["O", 0.008, 0.0998, 0.4232], ["Mg", 0.5889, 0.8183, 0.1107], ["O", 0.0074, 0.871, 0.6024], ["La", 0.6229, 0.3043, 0.2122], ["Mg", 0.7962, 0.1991, 0.7145], ["Mg", 0.2212, 0.1202, 0.8459], ["Mg", 0.6269, 0.8789, 0.4183], ["O", 0.131, 0.1788, 0.9725], ["O", 0.6907, 0.7301, 0.0003], ["La", 0.4617, 0.2256, 0.7037], ["Mg", 0.0979, 0.0589, 0.0856], ["O", 0.405, 0.5578, 0.5108], ["La", 0.0859, 0.6495, 0.228], ["O", 0.4543, 0.1216, 0.3956], ["La", 0.8989, 0.5981, 0.9659], ["O", 0.8311, 0.3265, 0.6126], ["O", 0.5993, 0.2786, 0.5483], ["O", 0.7687, 0.4478, 0.9098], ["La", 0.2068, 0.9036, 0.6449], ["Mg", 0.9579, 0.0472, 0.7729], ["O", 0.2096, 0.2569, 0.3597], ["La", 0.7537, 0.0368, 0.971], ["O", 0.365, 0.0344, 0.681], ["O", 0.299, 0.7928, 0.7949], ["Mg", 0.6999, 0.9514, 0.6702], ["O", 0.2533, 0.7639, 0.2421], ["O", 0.4953, 0.4264, 0.7013], ["Mg", 0.8647, 0.4736, 0.2241], ["O", 0.5881, 0.7316, 0.4874], ["Mg", 0.6005, 0.1287, 0.4699], ["O", 0.2108, 0.0021, 0.2096], ["O", 0.2483, 0.4132, 0.1298], ["O", 0.7028, 0.4855, 0.1714], ["Mg", 0.4829, 0.4084, 0.5193], ["Mg", 0.4131, 0.0009, 0.5014], ["La", 0.6888, 0.4355, 0.7121], ["O", 0.2852, 0.268, 0.8002], ["O", 0.1161, 0.0683, 0.7245], ["O", 0.5877, 0.9877, 0.5499], ["Mg", 0.0528, 0.7469, 0.503], ["O", 0.3668, 0.0901, 0.9467], ["O", 0.4555, 0.9007, 0.3651], ["O", 0.0209, 0.7061, 0.8317], ["Mg", 0.0809, 0.5825, 0.7423]]}, "run_times": ["r²SCAN and HSE06 on the channel in our DFT code, 2 runs (3 to 12 atoms): 8 to 30 s each on 16 vCPUs (AMD EPYC, Intel Xeon).", "melt, quench and vibrations of the glass with PET-MAD, 6 runs (110 atoms): 2,169 to 2,348 s each on 4 vCPUs (AMD EPYC).", "r²SCAN relaxation of the glass in our DFT code, 6 runs (110 atoms): 108 to 551 s each on 16 vCPUs (AMD EPYC).", "levels of the glass in our DFT code, once with HSE06 and twice with dielectric-dependent PBE0, 6 runs (110 atoms): 311 to 497 s each on 16 vCPUs (AMD EPYC).", "melt and quench of the film with PET-MAD, 16 runs (133 atoms): 768 to 2,721 s each on 4 vCPUs (AMD EPYC, Intel Xeon).", "relaxation of the sheet on the film with PET-MAD and D3, 16 runs (169 atoms): 259 to 857 s each on 4 vCPUs (AMD EPYC, Intel Xeon).", "r²SCAN+rVV10 relaxation of the stack in our DFT code, 16 runs (169 atoms): 80 to 221 s each on 16 vCPUs (AMD EPYC, Intel Xeon)."]}